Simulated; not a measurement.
{"formula": "K2RuBr6", "space_group": "C2/m", "property": "a calculation that gave no result", "of": {"calculation": "the electrons' response", "settings": {"functional": "hse06"}}, "method": {"name": "the electrons' response in HSE06, for the crystal as relaxed in r²SCAN+rVV10", "program": "dft"}, "notes": ["The remaining notes are on the crystal's structure and ground state.", "Without a U, the gap in r²SCAN+rVV10 of a compound with moments on an open d shell can be several times too narrow.", "r²SCAN+rVV10 can choose the wrong magnetic order, or give one to a crystal that really has none."], "caution": "The crystal's structure or ground state is in some doubt; see the notes after the results.", "structure": {"cell": {"a": 12.244, "b": 7.354, "c": 12.055, "beta": 102.76}, "sites": [["K", "4i", 0.1166, 0, 0.3687], ["K", "4i", 0.3812, 0, 0.1291], ["Ru", "4i", 0.2511, 0, 0.7488], ["Br", "4i", 0.0997, 0, 0.8539], ["Br", "4i", 0.4031, 0, 0.6455], ["Br", "8j", 0.1479, 0.2605, 0.1195], ["Br", "8j", 0.1495, 0.2393, 0.6181]], "relaxed_in": "r²SCAN+rVV10", "starting_structure": "a calculated one from the Materials Cloud three-dimensional crystals database, as copied in the data set Massive Atomic Diversity"}, "ground_state": {"method": "r²SCAN+rVV10", "program": "dft", "energy_above_hull_meV_per_atom": 0, "magnetic_order": "antiferromagnetic"}, "notes_on_the_results": {"notes": ["It was stopped before it finished.", "The remaining notes are on the crystal's structure and ground state.", "The crystal's relaxation began in space group Fm-3m with 9 atoms in the primitive cell, and didn't keep that symmetry.", "The ground state leaves out spin–orbit coupling, which is strong on Ru, and can change or remove the moments, and with them the order and any gap."]}, "run_times": {"this_calculation": ["HSE06 single point (36 atoms, 9 k-points, spin-polarised): 1.8 min on 16 vCPUs (AMD EPYC).", "HSE06 DFPT permittivity and Born charges with their ground state, unfinished (36 atoms, 9 k-points, spin-polarised): 10 h on 32 vCPUs (Intel Xeon).", "Together these used 321 vCPU-hours."]}}